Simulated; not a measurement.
{"title": "HCl splitting its H–Cl bond over Al and NH, with H₂O as the proton's relay, on AlN(10-10), with one OH on each top Al and one H on each top N", "sort": "an etchant's dissociation", "process": "chemical etching, by neutral molecules or atoms in a vacuum, with no ions, light or solvent", "equation": "*Al + *NH + HCl(g) + H₂O(g) → *Al–Cl + *NH–H + H₂O(g)", "notation": "A star marks an atom that is bound to the rest of the solid, a dot a dangling bond, and (g) one molecule or atom in the gas.", "surface": "AlN(10-10), with one OH on each top Al and one H on each top N.", "molecules": ["HCl, hydrogen chloride", "H₂O, water"], "series": [{"series": "A molecule parts over two of the surface's atoms (the proton's relay: H₂O; the surface: AlN(10-10), with one OH on each top Al and one H on each top N; the atoms to which its halves are drawn: Al and NH)", "what_changes": "the etchant", "here": "HCl"}, {"series": "A molecule parts over two of the surface's atoms (the etchant: HCl; the surface: AlN(10-10), with one OH on each top Al and one H on each top N; the atoms to which its halves are drawn: Al and NH)", "what_changes": "the proton's relay", "here": "H₂O"}, {"series": "A molecule parts over two of the surface's atoms (the etchant: HCl; the proton's relay: H₂O; the atoms to which its halves are drawn: a cation and NH)", "what_changes": "the surface and its site", "here": "AlN(10-10), with one OH on each top Al and one H on each top N; Al and NH"}], "method": {"slab": "The slab was cut from the bulk crystal, with 4 bilayers and the same ending on its back. That and the lowest 2 bilayers are held. The best arrangements from annealing with the learned potential PET-MAD-S were at most 0.01 eV lower in DFT. For this record DFT relaxed all but the 66 held atoms of the slab's 132 (Al₄₈N₄₈H₂₄O₁₂), in a periodic cell of 10.56 by 9.95 Å at 118° (0.93 nm²) that is 27.5 Å high. The cell's sides and the held atoms' places were set beforehand, with our DFT code, another plane-wave PAW code.", "dft": "Plane-wave PAW DFT in VASP 6.6.1, with a cutoff of 500 eV, the Γ point alone, Gaussian smearing of 0.01 eV and a dipole correction. Each gas is one molecule in a box, at the same cutoff. The PAW datasets are VASP's Al, Cl_h, H_GW, N_GW_new and O_GW_new, whose projectors are applied in real space on slabs. Structures were converged on r²SCAN+rVV10's own forces, to 0.03 eV/Å unless a doubt says otherwise, by our optimiser, in which a learned potential only chooses the next point. Each energy is then a single point from a fresh start, with its total moment held at a whole number. Where a closed shell on a slab had orbitals that polarise easily, or a narrow gap, a start with opposed moments was tried too, and a triplet if that won, if the gap was narrow or, in r²SCAN+rVV10, if one atom had filled and empty levels close together. A molecule with a small gap was tried at other total moments. Other methods began from r²SCAN+rVV10's moments, and on a slab kept an open shell's total. The lowest state is given, and that search can miss a lower one. The values in HSE06-D3(BJ), rev-vdW-DF2 and RPBE are such single points on r²SCAN+rVV10's structures, and not those methods' own minima or saddles. RPBE has no dispersion term, so can put a state that dispersion binds, as it does a large adsorbed molecule, far too high. Short launches in RPBE start each run, seed its spins, and print the charges of r²SCAN+rVV10's orbitals, which they then hold still. Their energies and forces, of which VASP can warn, aren't used. HSE06's exact exchange is on VASP's coarser grid (PRECFOCK = Fast), which by an estimate puts about 1% of such cases off by 0.02 to 0.05 eV, or over 10% of a small value.", "search": "Paths were searched with the potential PET-MAD (PET-MAD-S 1.6, learned from r²SCAN without spin), with D3(BJ) added. From 6 choices of reacting atoms it relaxed 167 poses with the bonds half made, tried to climb from 27 of them to saddles, and drove the bonds from 42 other starts, and found 1 path. The choices were of these sorts: over two bonded atoms; over two atoms that aren't bonded. 3 of the lowest paths were then tried in DFT. The record gives one that runs downhill from the gas if there is one, and otherwise the lowest, preferring those without side reactions. Each saddle has a negative curvature in DFT, and was followed down on both sides. A lower path, or another reaction altogether, may exist. Any barrier between the gas and the path's start wasn't searched for in DFT. Beside those counts, a second search from 34 new starts, with another learned potential, offered DFT two further paths. The lowest product was also sought by a second search, from new starts.", "zero_point_terms": "They are harmonic, from the vibrations of 14 atoms at and around the reacting bonds, with all the others held. DFT's are from central differences of 0.03 Å, which soften the turning of an X–H, so that a free H₂'s or HF's reads up to about 200i cm⁻¹. "}, "known_errors": ["This sort of step hasn't been checked against measurements. Where 17 saddles from the same search were set against experiments, mostly for small molecules on silicon and metals, r²SCAN+rVV10's energy from the gas was off by 0.38 eV on average (70% of their mean size), and too low in 16. These checks, and any counts of repeated searches, are from calculations in our DFT code, another code. The quickest 26 of 28 steps that were searched afresh in both codes had the same sort of outcome, though in one a search found only a part of the path. Their r²SCAN+rVV10 barriers and other energies differed by a mean 0.018 eV (under 2%), and by at most 0.05 eV but for two reaction energies (0.13 and 0.28 eV), whose searches probably found different products. The other 2 weren't compared.", "In a random 44 steps with a whole barrier, a harder search from another seed moved that by a mean 0.04 eV (3%), and lowered no highest saddle by over 0.05 eV, but in two it found only a barrier 0.3 or 0.5 eV (5 or 48%) higher. Of eight with a partial or stray path, it lowered one by 1.05 eV (75% of those barriers' mean). Of 11 with no barrier, it gave a saddle in one. ", "Energies are electronic ones, extrapolated to no smearing, with no zero-point, thermal or entropy terms and no spin–orbit coupling. They hold for this slab and coverage, and the slab's size wasn't varied for this case."], "doubts": ["Some of these results are doubtful; see the notes after them."], "reacting_bonds": {"mechanism_searched": "The molecule's Cl goes to Al. Its H goes to NH. The proton goes by way of H₂O, which takes it and gives up one of its own.", "site_and_mechanism": "over two bonded atoms", "bonds_to_form": ["Al85–Cl133", "O135–H134", "N91–H136"], "bonds_to_break": ["Cl133–H134", "O135–H136"]}, "outcome": "One saddle was found on the path. The step's largest rise is from the adsorbed complex to the products apart.", "values": [{"quantity": "barrier, for a later part of the step", "definition": "The energy of the saddle less that of the adsorbed complex.", "eV": {"r²SCAN+rVV10": 2.29, "HSE06-D3(BJ)": 2.3, "rev-vdW-DF2": 2.25, "RPBE": 2.71}, "agreement": "The slab's 3 methods with dispersion span 0.05 eV, or 2% of r²SCAN+rVV10's value.", "zero_point_term_to_add_eV": {"r²SCAN+rVV10": 0.04}}, {"quantity": "saddle's energy from the gas, for a later part of the step", "definition": "The energy of the saddle less that of the reactants apart. It's negative where the saddle lies below the gas's level.", "eV": {"r²SCAN+rVV10": 1.2, "HSE06-D3(BJ)": 1.29, "rev-vdW-DF2": 1.3, "RPBE": 2.57}, "agreement": "The slab's 3 methods with dispersion agree on the sign, and span 0.10 eV, or 8% of r²SCAN+rVV10's value. RPBE, without dispersion, has the same sign as r²SCAN+rVV10.", "zero_point_term_to_add_eV": {"r²SCAN+rVV10": 0.19}}, {"quantity": "reverse barrier, for a part of the step", "definition": "The energy of the saddle less that of the path's end.", "eV": {"r²SCAN+rVV10": 0.14, "HSE06-D3(BJ)": 0.21, "rev-vdW-DF2": 0.13, "RPBE": 0.27}, "agreement": "The slab's 3 methods with dispersion span 0.08 eV, or 57% of r²SCAN+rVV10's value.", "zero_point_term_to_add_eV": {"r²SCAN+rVV10": -0.05}}, {"quantity": "largest rise", "definition": "Each method's own largest rise from one state to a later one, between the reactants and the products, among the states that it calculated. In r²SCAN+rVV10 it's from the adsorbed complex to the products apart. In r²SCAN+rVV10 its surface after the step lies 0.44 eV above the lowest product found, so a better way to the gas may need up to that much less.", "eV": {"r²SCAN+rVV10": 2.68, "HSE06-D3(BJ)": 2.55, "rev-vdW-DF2": 2.57, "RPBE": 2.71}, "agreement": "The slab's 3 methods with dispersion span 0.13 eV, or 5% of r²SCAN+rVV10's value.", "zero_point_term_to_add_eV": {"r²SCAN+rVV10": -0.01}}, {"quantity": "adsorption energy", "definition": "The energy of the adsorbed complex less that of the reactants apart. It's negative where the gas binds, before it reacts. Only places near the reacting sites were searched.", "eV": {"r²SCAN+rVV10": -1.09, "HSE06-D3(BJ)": -1.0, "rev-vdW-DF2": -0.95, "RPBE": -0.14}, "agreement": "The slab's 3 methods with dispersion agree on the sign, and span 0.14 eV, or 13% of r²SCAN+rVV10's value. RPBE, without dispersion, has the same sign as r²SCAN+rVV10.", "zero_point_term_to_add_eV": {"r²SCAN+rVV10": 0.15}}, {"quantity": "reaction energy", "definition": "The energy of the products apart less that of the reactants apart. It's negative where the step releases energy. The surface after was relaxed from this path's end, and may not be in its lowest form.", "eV": {"r²SCAN+rVV10": 1.58, "HSE06-D3(BJ)": 1.55, "rev-vdW-DF2": 1.62, "RPBE": 2.33}, "agreement": "The slab's 3 methods with dispersion agree on the sign, and span 0.07 eV, or 4% of r²SCAN+rVV10's value. RPBE, without dispersion, has the same sign as r²SCAN+rVV10.", "zero_point_term_to_add_eV": {"r²SCAN+rVV10": 0.14}}, {"quantity": "reaction energy to the lowest product found", "definition": "The same equation's energy, to the lowest product of a separate search over sites and conformers, which a learned potential proposed and DFT relaxed. No path to that product was calculated. This case's series take this value. Its route or site: over two atoms that aren't bonded. In it Al85 is bonded to O97, N91, N79, N81 and Cl133; N93 is bonded to H111, H136, Al78 and Al76; Cl133 is bonded to Al85; H136 is bonded to N93. The lowest product also has Al87–N94 and Al87–O97 formed, and Al87–N93 parted, which its energy includes.", "eV": {"r²SCAN+rVV10": 1.14, "HSE06-D3(BJ)": 1.18, "rev-vdW-DF2": 1.16, "RPBE": 1.88}, "agreement": "The slab's 3 methods with dispersion agree on the sign, and span 0.04 eV, or 4% of r²SCAN+rVV10's value. RPBE, without dispersion, has the same sign as r²SCAN+rVV10."}, {"quantity": "reaction energy before anything leaves", "definition": "The energy of the path's end less that of the reactants apart.", "eV": {"r²SCAN+rVV10": 1.06, "HSE06-D3(BJ)": 1.08, "rev-vdW-DF2": 1.18, "RPBE": 2.29}, "agreement": "The slab's 3 methods with dispersion agree on the sign, and span 0.12 eV, or 11% of r²SCAN+rVV10's value. RPBE, without dispersion, has the same sign as r²SCAN+rVV10.", "zero_point_term_to_add_eV": {"r²SCAN+rVV10": 0.23}}, {"quantity": "desorption energy of what leaves", "definition": "The energy of the products apart less that of the path's end. It includes the surface's relaxation afterwards, and no barrier to it was searched for. In r²SCAN+rVV10 its surface after the step lies 0.44 eV above the lowest product found, so a better way to the gas may need up to that much less.", "eV": {"r²SCAN+rVV10": 0.52, "HSE06-D3(BJ)": 0.46, "rev-vdW-DF2": 0.44, "RPBE": 0.04}, "agreement": "The slab's 3 methods with dispersion agree on the sign, and span 0.08 eV, or 15% of r²SCAN+rVV10's value. RPBE, without dispersion, has the same sign as r²SCAN+rVV10.", "zero_point_term_to_add_eV": {"r²SCAN+rVV10": -0.1}}], "notes": ["No rate is given, since the barrier or the vibrations that were calculated don't support one."], "states": {"about": "All of these are r²SCAN+rVV10's, unless a key names another method. An atom's number is its place in the cell, and a bonded neighbour is any atom within about 1.3 times the sum of the covalent radii, which at a saddle can be a mere contact. Energies count from the surface before the step, with any arriving gas far away. An imaginary wavenumber is from DFT's curvature along a direction that the optimiser's model gave, so its size is roughly a lower limit. Stiff vibrations are the harmonic ones above 1300 cm⁻¹, of the atoms around the reacting bonds alone. A slab's gap and edges are those of the whole thin slab at its k-points, surface states and underside included, so they aren't the material's own. Where a molecule has no bound empty level, its LUMO is a state of its box. The dipole is the whole cell's, and is positive where its positive end is on top. Bader's charges are from VASP's smooth valence density, in basins that critic2 found, and in tests lay up to 0.23 e from those of our DFT code (about 6% of Si's, and 10% of H's). ", "in_order": [{"state": "the surface before the step", "is": "a minimum", "stiff_vibrations_per_cm": [3338, 3754], "bonded_neighbours_Å": {"Al85": "O97 1.74, N79 1.89, N81 1.89, N91 1.90", "N91": "H109 1.03, Al76 1.88, Al74 1.88, Al85 1.90"}, "bader_charges_e": {"Al85": 2.43, "N91": -2.08}, "gap_eV": {"r²SCAN+rVV10": 5.09, "HSE06-D3(BJ)": 5.85}, "band_edges_from_the_vacuum_eV": {"r²SCAN+rVV10": {"highest_filled": -6.95, "lowest_empty": -1.85}, "HSE06-D3(BJ)": {"highest_filled": -7.55, "lowest_empty": -1.69}}, "dipole_e_Å": -0.01}, {"state": "the first arriving gas", "is": "a molecule of HCl", "lengths_Å": {"Cl133–H134": 1.28}, "stiff_vibrations_per_cm": [2979], "bonded_neighbours_Å": {"Cl133": "H134 1.28", "H134": "Cl133 1.28"}, "bader_charges_e": {"Cl133": -0.3, "H134": 0.3}, "homo_lumo_gap_eV": {"r²SCAN+rVV10": 7.79, "HSE06-D3(BJ)": 8.3}}, {"state": "the second arriving gas", "is": "a molecule of H₂O", "lengths_Å": {"O135–H136": 0.96}, "stiff_vibrations_per_cm": [1629, 3778, 3882], "bonded_neighbours_Å": {"O135": "H136 0.96, H137 0.96", "H136": "O135 0.96"}, "bader_charges_e": {"O135": -1.25, "H136": 0.62}, "homo_lumo_gap_eV": {"r²SCAN+rVV10": 7.19, "HSE06-D3(BJ)": 7.95}}, {"state": "the adsorbed complex", "is": "a minimum off the path, the lowest that was found with the gas whole, which may lie at another site", "energy_eV": -1.09, "lengths_Å": {"O135–H134": 1.74, "Cl133–H134": 1.32, "O135–H136": 0.98, "H136–O101": 1.98, "H137–O103": 1.99}, "stiff_vibrations_per_cm": [1651, 2419, 3343, 3479, 3556, 3837], "bonded_neighbours_Å": {"O101": "H102 0.97, Al87 1.75", "O103": "H104 0.97, Al88 1.75", "Cl133": "H134 1.32", "H134": "Cl133 1.32", "O135": "H137 0.98, H136 0.98", "H136": "O135 0.98", "H137": "O135 0.98"}, "bader_charges_e": {"O101": -1.49, "O103": -1.48, "Cl133": -0.44, "H134": 0.42, "O135": -1.34, "H136": 0.66, "H137": 0.67, "sum over the atoms from the gas": -0.03}, "gap_eV": {"r²SCAN+rVV10": 5.1, "HSE06-D3(BJ)": 5.87}, "dipole_e_Å": -0.17}, {"state": "the path's start", "is": "a minimum", "energy_eV": -1.07, "lengths_Å": {"Al85–Cl133": 3.82, "O135–H134": 1.08, "N91–H136": 4.06, "Cl133–H134": 1.77, "O135–H136": 1.0}}, {"state": "the saddle", "is": "a saddle", "energy_eV": 1.2, "lengths_Å": {"Al85–Cl133": 2.41, "O135–H134": 0.97, "N91–H136": 1.04, "Cl133–H134": 2.44, "O135–H136": 2.04}, "angles_deg": {"H134–Cl133–Al85": 89, "Cl133–H134–O135": 127, "H136–O135–H134": 86, "O135–H136–N91": 145}, "stiff_vibrations_per_cm": [1635, 1643, 2385, 3095, 3515, 3724, 3760], "bonded_neighbours_Å": {"Al85": "O97 1.79, N81 1.90, N79 1.97, N91 2.42, Cl133 2.41", "N91": "H136 1.04, H109 1.09, Al74 1.89, Al76 1.95, Al85 2.42", "Cl133": "Al85 2.41", "H134": "O135 0.97", "O135": "H134 0.97, H137 0.98", "H136": "N91 1.04"}, "bader_charges_e": {"Al85": 2.43, "N91": -1.9, "Cl133": -0.8, "H134": 0.63, "O135": -1.31, "H136": 0.46}, "gap_eV": {"r²SCAN+rVV10": 4.53, "HSE06-D3(BJ)": 5.47}, "dipole_e_Å": -0.16, "other_bonds_since_the_reactants": "Al85–N91 parted"}, {"state": "the path's end", "is": "a minimum", "energy_eV": 1.06, "lengths_Å": {"Al85–Cl133": 2.33, "O135–H134": 0.97, "N91–H136": 1.02, "Cl133–H134": 2.46, "O135–H136": 3.11}, "stiff_vibrations_per_cm": [1660, 1673, 2777, 3271, 3550, 3735, 3799], "bonded_neighbours_Å": {"Al85": "O97 1.80, N79 1.93, N81 1.93, Cl133 2.33", "N91": "H136 1.02, H109 1.06, Al74 1.86, Al76 1.88", "Cl133": "Al85 2.33", "H134": "O135 0.97", "O135": "H134 0.97, H137 0.98", "H136": "N91 1.02"}, "bader_charges_e": {"Al85": 2.42, "N91": -1.83, "Cl133": -0.77, "H134": 0.64, "O135": -1.32, "H136": 0.42}, "gap_eV": {"r²SCAN+rVV10": 4.72, "HSE06-D3(BJ)": 5.7}, "dipole_e_Å": -0.29, "other_bonds_since_the_reactants": "Al85–N91 parted"}, {"state": "the surface after the step", "is": "a minimum", "lengths_Å": {"Al85–Cl133": 2.3, "N91–H136": 1.03}, "stiff_vibrations_per_cm": [1664, 2850, 3234, 3802], "bonded_neighbours_Å": {"Al85": "O97 1.80, N79 1.93, N81 1.94, Cl133 2.30", "N91": "H136 1.03, H109 1.05, Al74 1.86, Al76 1.89", "Cl133": "Al85 2.30", "H136": "N91 1.03"}, "bader_charges_e": {"Al85": 2.42, "N91": -1.83, "Cl133": -0.78, "H136": 0.43}, "gap_eV": {"r²SCAN+rVV10": 4.81, "HSE06-D3(BJ)": 5.76}, "band_edges_from_the_vacuum_eV": {"r²SCAN+rVV10": {"highest_filled": -7.04, "lowest_empty": -2.24}, "HSE06-D3(BJ)": {"highest_filled": -7.84, "lowest_empty": -2.08}}, "dipole_e_Å": -0.21, "other_bonds_since_the_reactants": "Al85–N91 parted"}, {"state": "the leaving gas", "is": "a molecule of H₂O", "lengths_Å": {"O135–H134": 0.96}, "stiff_vibrations_per_cm": [1630, 3780, 3883], "bonded_neighbours_Å": {"H134": "O135 0.96", "O135": "H134 0.96, H137 0.96"}, "bader_charges_e": {"H134": 0.61, "O135": -1.23}, "homo_lumo_gap_eV": {"r²SCAN+rVV10": 7.2, "HSE06-D3(BJ)": 7.95}}]}, "structures": {"about": "Positions in Å of the reacting groups and the atoms that hold them, with the vacuum along +z. The minima and saddles are r²SCAN+rVV10's. The slab is periodic in its plane, so two bonded atoms may be printed a cell apart.", "the path's start": "Al74 -4.68 8.82 16.20; Al76 -1.96 10.25 16.25; N79 -3.24 6.05 16.22; N81 -0.50 7.52 16.25; Al85 -2.14 7.27 17.15; N91 -3.03 8.94 17.08; O97 -2.05 6.57 18.75; H109 -3.16 9.20 18.08; Cl133 -2.91 9.11 20.41; H134 -4.47 8.29 20.35; O135 -5.41 7.77 20.23; H136 -6.03 8.40 19.75; H137 -5.18 6.91 19.67", "the saddle": "Al74 -4.79 8.80 16.17; Al76 -1.91 10.22 16.26; N79 -3.20 6.13 16.31; N81 -0.49 7.50 16.35; Al85 -1.95 7.08 17.49; N91 -3.22 9.11 17.18; O97 -2.09 5.86 18.79; H109 -3.47 9.92 17.87; Cl133 -1.43 8.52 19.36; H134 -3.72 8.22 20.15; O135 -4.51 8.05 19.61; H136 -3.32 8.51 18.02; H137 -4.67 7.09 19.66", "the path's end": "Al74 -4.76 8.80 16.19; Al76 -1.94 10.30 16.22; N79 -3.20 6.07 16.33; N81 -0.51 7.46 16.37; Al85 -1.86 6.75 17.55; N91 -3.23 9.28 17.13; O97 -2.10 5.51 18.85; H109 -3.58 9.91 17.91; Cl133 -1.69 8.22 19.35; H134 -4.04 8.30 20.07; O135 -4.97 8.09 19.92; H136 -2.78 8.64 17.79; H137 -4.99 7.12 19.81"}, "notes_on_the_results": {"doubts": ["At the path's start Cl133–H134 parted already. No saddle was located for that, and one may lie higher.", "Another proposed path, which might be lower, came to nothing in DFT. It reacted in another way first."]}, "run_times": ["search for the step's paths with the learned potential PET-MAD and D3(BJ) (137 atoms): 11,581 s on 16 vCPUs (AMD EPYC).", "starts for a second search with the learned potential PET-MAD and D3(BJ) (137 atoms): 283 s on 8 vCPUs (AMD EPYC).", "searches for saddles and their ends with a learned potential, and not DFT (137 atoms): 150 s on one shared H100.", "single points on a second search's paths with the learned potential PET-MAD and D3(BJ) (137 atoms): 321 s on 4 vCPUs (AMD EPYC).", "r²SCAN+rVV10 relaxation in VASP, with the learned potential PET-MAD choosing the steps, 10 runs (132 to 137 atoms): 186 to 570 s each on 32 vCPUs (AMD EPYC, Intel Xeon).", "r²SCAN+rVV10 single point in VASP, after a rough start in RPBE, 13 runs (132 to 137 atoms): 163 to 388 s each on 32 vCPUs (AMD EPYC, Intel Xeon).", "r²SCAN+rVV10 relaxation of a molecule in VASP, with the learned potential PET-MAD choosing the steps, 3 runs (2 to 3 atoms): 57 to 103 s each on 8 vCPUs (AMD EPYC).", "r²SCAN+rVV10 single point of a molecule in VASP, after a rough start in RPBE, 3 runs (2 to 3 atoms): 91 to 95 s each on 8 vCPUs (AMD EPYC).", "r²SCAN+rVV10 search for saddles and their ends in VASP, with the learned potential PET-MAD choosing the steps (137 atoms): 15,505 s on 32 vCPUs (AMD EPYC).", "search for the lowest product with the learned potential PET-MAD and D3(BJ), 2 runs (134 to 137 atoms): 714 to 948 s each on 16 vCPUs (AMD EPYC).", "first guesses at the step's saddles with the learned potential PET-MAD and D3(BJ) (134 atoms): 238 s on 16 vCPUs (Intel Xeon).", "relaxations with a learned potential, and not DFT (134 atoms): 53 s on one shared H100.", "checks of the proposed structures with the learned potential PET-MAD and D3(BJ) (134 atoms): 27 s on 8 vCPUs (AMD EPYC).", "rev-vdW-DF2 single point in VASP, after a rough start in RPBE, 6 runs (132 to 137 atoms): 118 to 414 s each on 16 vCPUs (AMD EPYC).", "RPBE single point in VASP, after a rough start in RPBE, 6 runs (132 to 137 atoms): 91 to 147 s each on 16 vCPUs (AMD EPYC, Intel Xeon).", "HSE06-D3(BJ) single point in VASP, after a rough start in RPBE, 6 runs (132 to 137 atoms): 239 to 353 s each on 32 vCPUs (AMD EPYC, Intel Xeon).", "rev-vdW-DF2 single point of a molecule in VASP, after a rough start in RPBE, 3 runs (2 to 3 atoms): 36 to 48 s each on 8 vCPUs (AMD EPYC, Intel Xeon).", "RPBE single point of a molecule in VASP, after a rough start in RPBE, 3 runs (2 to 3 atoms): 19 to 26 s each on 8 vCPUs (AMD EPYC, Intel Xeon).", "HSE06-D3(BJ) single point of a molecule in VASP, after a rough start in RPBE, 3 runs (2 to 3 atoms): 25 to 37 s each on 8 vCPUs (AMD EPYC, Intel Xeon).", "r²SCAN+rVV10 force constants by finite differences in VASP, 5 runs (132 to 137 atoms): 3,190 to 8,136 s each on 32 vCPUs (AMD EPYC, Intel Xeon).", "r²SCAN+rVV10 force constants by finite differences in VASP, 3 runs (2 to 3 atoms): 359 to 425 s each on 8 vCPUs (AMD EPYC, Intel Xeon)."]}